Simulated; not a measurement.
{"formula": "VP2O7", "space_group": "P2_1", "property": "quasiparticle band gap", "method": {"name": "G₀W₀ from r²SCAN, without phonons or spin–orbit coupling, but for the values that name the coupling", "program": "VASP 6.6.1", "known_error": "In our tests on 16 magnetic insulators of 3d metals, G₀W₀ from r²SCAN missed the measured gap, mostly an optical one, by 0.35 eV on average and by 1.1 at worst, and was usually too narrow."}, "notes": ["The d orbitals of V are filled as in the ground state, but neither r²SCAN nor G₀W₀ has a U.", "VASP gives the quasiparticle levels, in the ground state's magnetic order, and our own scripts extrapolate them in k-points and basis and interpolate them between k-points.", "The remaining notes are on the crystal's structure and ground state.", "r²SCAN+U can choose the wrong magnetic order, or give one to a crystal that really has none.", "A U can give moments to a compound with one d electron that really has none, as it does the metal SrVO₃, and VO₂, whose ions really pair."], "caution": "Some of these results are doubtful; see the notes after them.", "values": {"band_gap_eV": 2.04, "gap_type": "direct, or nearly so", "valence_top_at": "Γ", "conduction_bottom_at": "Γ", "least_direct_gap_eV": 2.04, "numerical_error_eV": 0.06, "band_gap_with_spin_orbit_eV": 2.04, "band_gap_in_r²SCAN_eV": 0.62, "distance_between_the_two_spins'_valence_tops_eV": 1.99, "distance_between_the_two_spins'_conduction_bottoms_eV": 0.72, "quasiparticle_weight_at_valence_top": 0.67, "quasiparticle_weight_at_conduction_bottom": 0.67}, "structure": {"cell": {"a": 4.803, "b": 7.908, "c": 6.891, "beta": 105.98}, "sites": [["V", "2a", 0.2122, 0, 0.2263], ["P", "2a", 0.2335, 0.2689, 0.602], ["P", "2a", 0.3927, 0.6822, 0.0094], ["O", "2a", 0.0294, 0.8251, 0.3296], ["O", "2a", 0.1358, 0.1669, 0.4111], ["O", "2a", 0.1559, 0.5511, 0.9634], ["O", "2a", 0.2799, 0.8604, 0.0145], ["O", "2a", 0.4111, 0.1391, 0.7687], ["O", "2a", 0.4117, 0.1721, 0.1317], ["O", "2a", 0.4257, 0.4189, 0.5903]], "relaxed_in": "r²SCAN+U (U = 1 eV on V)", "starting_structure": "a measured one from the Crystallography Open Database"}, "ground_state": {"method": "r²SCAN+U", "program": "our DFT code", "energy_above_hull_meV_per_atom": 0, "band_gap_eV": 1.11, "magnetic_order": "ferromagnetic", "kind_of_order_is_decided_in_this_method": false}, "notes_on_the_results": {"notes": ["Both edges belong to the majority spin.", "Other k-points, in another valley or along a flat band, lie so near an edge in energy that whether the gap is direct is too close to tell.", "The valence top of the majority spin lies 1.99 eV above the other spin's, and the conduction bottom of the majority spin lies 0.72 eV below the other spin's. The two bottoms lie 0.84 eV apart in r²SCAN+U and 0.78 eV apart in r²SCAN.", "By their charge within the atoms' spheres, the states at the top are 67% V d and 22% O p, and those at the bottom 76% V d. Those at the other spin's bottom are 77% V d. In these runs r²SCAN's own gap is 0.62 eV. The electrons' permittivity ε∞, in the RPA on r²SCAN's orbitals, is 3.7 on the finest mesh. The quasiparticles' weights Z are 0.67 at the top and 0.67 at the bottom.", "Convergence: meshes of 8 and 12 k-points, with the screening and the empty bands cut off at 100 eV, put the two edge states 2.10 eV apart. Extrapolating the mesh changes that by +0.01 eV, and extrapolating the basis by −0.07 eV. These steps are numerical, and only their sum is G₀W₀'s gap. The basis's effect was found on a coarse mesh, with cutoffs of up to 340 eV, and carried to these states by a fit on their orbitals. The gap's numerical error is about ±0.06 eV, mostly from the basis. The error of the conduction bottoms' distance is about ±0.07 eV.", "With spin–orbit coupling and the spins along c, the gap is 2.04 eV and the two spins' conduction bottoms lie 0.72 eV apart. The shifts are those of like states in PBEsol+U, at the edges' k-points and others near them in energy. They are found in a fixed potential, so any reordering of the d orbitals is left out. Self-consistent r²SCAN+U was tried first, but didn't finish, or didn't reach this state or find its like levels.", "The remaining notes are on the crystal's structure and ground state.", "The magnetic order is undecided, since the lowest states are too close to rank with confidence.", "The gap depends on the order: in r²SCAN+U and on the same k-points, another state, with opposed spins and no net moment, has a gap that is 0.26 eV wider."]}, "run_times": {"this_property": ["Our DFT code, r²SCAN+U single point with band energies (20 atoms, 160 k-points, bands at 4 k-points, spin-polarised): 1.9 min on 4 vCPUs (Intel Xeon Platinum 8488C)."]}}